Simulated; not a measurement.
{"material": "amorphous SiO₂/largely crystalline HfO₂ with an oxide layer of Ba", "family": "dipole layers between amorphous silica and largely crystalline hafnia", "design": {"dopant": "Ba", "codopant": null, "share": 50}, "added_cations_1e14_per_cm2": {"Ba": 7.26}, "method": "Learned potentials made this structure. NEP89 quenched the two films, and PET-MAD relaxed them, and then, with every mass set to 25 u, melted the middle of the stack at 5000 K, held it at 3200 K for 4.5 ps, cooled it to 1400 K in 9 ps and then to 100 K, and relaxed it. r²SCAN at 500 eV (PAW, Γ point, dipole correction) then relaxed it for up to 12 steps, towards 0.12 eV/Å. Atoms tagged 0 stayed where the potentials put them, and those tagged 2 moved as one body. The undoped stacks' and crystalline oxides' values were calculated beforehand in the DFT code, with the same PAW files. A threshold shift is the vacuum step of a blank, which is the same stack with a layer of HfO₂, less this stack's.", "check_against_measurements": "This method missed its check: for six elements, differences between mean shifts were 0.32 V off, where 0.25 was allowed and predicting no change gives 0.44. That supports a large change's direction, and not its size. The other quantities are unchecked. No measured shift was compared for Ba.", "limits": "There is no silicon channel, gate metal or fixed charge, and the layer was put at the interface by hand. The potentials have no explicit long-range electrostatics. PET-MAD's energies favour large dipoles more than r²SCAN's do, so it probably exaggerates differences between layers. The slab's free faces can set its gap. The melt's height is fixed by an assumed volume for each oxide, which the added thickness mostly repeats.", "note": "This is one small glass. Its step scatters from glass to glass by 0.6 to 1.2 V, depending on the layer, so only the mean of many is a prediction. A state's shares are as the DFT code divides it among the atoms, and another division would give other shares.", "zero_of_the_shifts": "The blank only adds HfO₂ to HfO₂, which should shift nothing, yet its vacuum step lies 0.26 ± 0.05 V from that of the stack with no layer, for an unknown cause. So the zero of these shifts is unsure by about that much, and those from the blank were mostly more negative than the measured ones.", "threshold_shift_of_all_cells_V": {"mean": -1.329, "standard_error": 0.079, "cells": 126, "mean_from_the_stack_with_no_layer": -1.066}, "r2SCAN": {"vacuum_step_hafnia_less_silica_eV": 0.685, "slab_gap_eV": 3.465, "highest_filled_state_shares": {"O": 0.95, "Si": 0.0, "Hf": 0.05, "Ba": 0.0}, "lowest_empty_state_shares": {"O": 0.7, "Si": 0.24, "Hf": 0.0, "Ba": 0.05}, "threshold_shift_V": -2.36, "largest_force_left_eV_per_angstrom": 0.496, "dopants": {"Ba": {"effective_coordination_number": 5.38, "oxygen_bond_angstrom": 2.705, "share_of_its_oxygens_on_Si": 0.45, "share_of_its_oxygens_on_Hf": 0.55}}, "Si_O_Si_bridges": 44, "oxygens_on_one_Si": 8, "O_O_bonds": 0}, "structure_from_the_learned_potentials": {"cell_angstrom": [10.5, 10.5, 30.0], "elements": "O O O Si O O O Si Si Si O O O O Si O O O O O O O O O O Si Si O O O Si Si O Si O O Si O O O Si Si Si O Si O O Si O O O O O O O O Si O Si O O Si Si O Si O Si Si O Si O O O Hf O O Hf O O Hf O O O Hf O O Hf Hf Hf O O Hf Hf O O O Hf Hf O O O O O O O Hf O Hf Hf Hf O O O O O O O Hf O O Hf O O Hf O Hf O O O Hf Hf O Hf O O O O O O O O Hf Hf O O O O O O Ba Ba Ba Ba Ba Ba O O O Ba Ba", "tags": "1001110110101101100000101001101011100010000010100111001000101100001101112212211111121222211122112122221221111212122211112211211111112121122221211111111111111111", "positions_angstrom": [[8.848, 1.631, 10.457], [8.244, 7.063, 5.249], [1.873, 1.411, 7.068], [2.667, 5.262, 13.472], [1.878, 6.458, 14.141], [2.288, 6.339, 10.274], [1.326, 9.439, 7.337], [6.172, 5.452, 10.486], [9.866, 2.64, 9.723], [7.905, 9.722, 8.544], [1.732, 0.802, 14.557], [9.821, 8.393, 6.527], [4.918, 6.42, 10.132], [1.528, 4.461, 12.466], [4.308, 3.884, 6.457], [4.782, 10.3, 10.901], [4.296, 0.849, 14.038], [9.495, 9.501, 8.874], [7.973, 9.884, 5.334], [5.726, 4.216, 5.734], [7.394, 2.097, 5.601], [3.8, 10.243, 7.562], [6.912, 0.72, 12.013], [7.485, 3.846, 7.65], [7.314, 5.798, 9.398], [7.238, 3.66, 6.038], [0.405, 1.994, 6.817], [3.008, 3.834, 10.347], [5.583, 3.871, 10.329], [1.698, 5.361, 7.804], [7.237, 7.287, 12.765], [2.68, 9.256, 8.185], [2.816, 2.251, 12.367], [3.349, 9.634, 11.132], [6.71, 5.808, 11.98], [7.784, 0.582, 7.663], [1.443, 4.853, 6.274], [3.001, 4.612, 5.763], [8.076, 2.721, 15.965], [8.394, 4.509, 5.259], [8.338, 4.94, 8.508], [3.43, 1.327, 7.458], [1.965, 6.646, 8.743], [0.536, 7.417, 8.8], [6.312, 9.91, 11.289], [4.382, 4.26, 8.061], [9.31, 4.172, 9.574], [0.031, 8.687, 7.93], [7.431, 8.528, 7.506], [2.445, 10.291, 12.28], [9.424, 0.474, 12.809], [2.433, 9.642, 9.763], [0.649, 3.451, 6.181], [0.347, 5.81, 5.47], [7.103, 9.682, 9.895], [4.195, 2.248, 6.37], [9.213, 5.822, 5.785], [9.158, 5.789, 7.412], [2.824, 0.971, 13.427], [9.852, 1.128, 5.937], [3.83, 5.65, 12.363], [1.975, 3.273, 11.455], [8.248, 0.815, 6.11], [3.086, 7.684, 8.124], [8.273, 8.459, 6.09], [10.147, 2.132, 8.213], [3.656, 6.624, 11.11], [4.246, 3.411, 9.424], [3.798, 1.894, 8.93], [8.411, 1.465, 12.075], [3.509, 8.123, 11.639], [7.044, 7.177, 14.327], [9.098, 1.038, 22.475], [5.175, 9.875, 23.176], [3.39, 4.252, 14.483], [3.901, 2.732, 24.374], [5.374, 6.196, 22.863], [7.427, 0.153, 18.223], [9.441, 7.958, 22.057], [3.723, 4.093, 20.24], [1.842, 6.615, 21.11], [1.968, 4.506, 19.072], [0.737, 9.268, 16.795], [2.794, 7.758, 24.12], [10.017, 7.764, 19.013], [1.006, 4.408, 22.68], [5.268, 2.662, 22.833], [7.728, 0.996, 24.012], [0.337, 6.404, 22.663], [10.094, 0.803, 18.34], [8.142, 2.903, 12.702], [8.674, 0.74, 19.724], [2.554, 4.411, 23.983], [3.355, 9.713, 24.568], [8.87, 3.801, 22.246], [7.09, 7.037, 21.845], [10.436, 2.606, 22.94], [3.586, 0.728, 20.158], [5.973, 8.144, 23.665], [6.823, 5.983, 24.361], [3.76, 4.315, 22.338], [6.288, 4.381, 22.456], [4.677, 4.463, 18.44], [8.688, 9.516, 23.974], [1.1, 8.353, 23.21], [0.802, 6.153, 19.459], [4.927, 2.505, 20.621], [6.124, 9.411, 19.174], [8.756, 4.072, 20.268], [7.949, 7.617, 23.535], [10.222, 2.505, 20.472], [9.097, 2.665, 24.493], [2.448, 2.42, 20.325], [1.423, 2.741, 24.546], [1.524, 6.167, 24.424], [1.078, 0.749, 23.005], [7.257, 7.752, 18.579], [8.396, 7.434, 20.291], [4.948, 9.519, 20.882], [7.249, 5.252, 17.247], [10.185, 9.846, 22.412], [3.828, 7.785, 22.462], [7.738, 9.473, 20.495], [9.001, 4.181, 16.852], [6.112, 0.052, 24.751], [5.964, 6.012, 18.658], [4.689, 6.033, 20.587], [7.783, 2.573, 19.424], [4.78, 7.829, 18.662], [3.48, 7.814, 20.335], [0.959, 2.4, 18.848], [2.401, 9.545, 20.333], [7.86, 4.309, 23.859], [2.094, 7.547, 18.681], [6.391, 0.934, 22.447], [10.294, 10.076, 20.479], [9.841, 5.854, 20.903], [6.622, 2.748, 24.342], [9.253, 6.041, 23.871], [3.778, 0.936, 22.498], [3.979, 6.024, 24.382], [0.885, 9.486, 18.761], [2.653, 1.132, 24.144], [8.789, 7.386, 12.317], [4.73, 0.297, 18.546], [9.848, 4.737, 18.679], [0.406, 3.074, 16.99], [7.416, 5.543, 19.915], [0.686, 2.694, 10.68], [6.04, 2.352, 17.562], [2.038, 5.106, 16.449], [9.504, 5.02, 13.171], [10.496, 9.056, 11.697], [9.957, 0.926, 15.628], [3.115, 9.601, 16.081], [9.808, 5.466, 15.654], [6.373, 8.53, 12.099], [2.133, 0.744, 18.474], [8.604, 7.635, 16.336], [5.552, 3.028, 13.33]]}, "structure_after_r2SCAN": {"cell_angstrom": [10.5, 10.5, 30.0], "elements": "O O O Si O O O Si Si Si O O O O Si O O O O O O O O O O Si Si O O O Si Si O Si O O Si O O O Si Si Si O Si O O Si O O O O O O O O Si O Si O O Si Si O Si O Si Si O Si O O O Hf O O Hf O O Hf O O O Hf O O Hf Hf Hf O O Hf Hf O O O Hf Hf O O O O O O O Hf O Hf Hf Hf O O O O O O O Hf O O Hf O O Hf O Hf O O O Hf Hf O Hf O O O O O O O O Hf Hf O O O O O O Ba Ba Ba Ba Ba Ba O O O Ba Ba", "tags": "1001110110101101100000101001101011100010000010100111001000101100001101112212211111121222211122112122221221111212122211112211211111112121122221211111111111111111", "positions_angstrom": [[8.776, 1.709, 10.412], [8.244, 7.063, 5.249], [1.873, 1.411, 7.068], [2.463, 5.178, 13.584], [1.492, 6.246, 14.293], [2.228, 6.242, 10.267], [1.326, 9.439, 7.337], [6.143, 5.372, 10.416], [9.852, 2.669, 9.707], [7.905, 9.722, 8.544], [1.301, 0.229, 14.503], [9.821, 8.393, 6.527], [4.778, 6.185, 10.122], [1.426, 4.393, 12.476], [4.308, 3.884, 6.457], [4.715, 10.343, 10.863], [3.926, 0.84, 14.326], [9.495, 9.501, 8.874], [7.973, 9.884, 5.334], [5.726, 4.216, 5.734], [7.394, 2.097, 5.601], [3.8, 10.243, 7.562], [6.752, 0.901, 11.919], [7.485, 3.846, 7.65], [7.249, 5.793, 9.315], [7.238, 3.66, 6.038], [0.405, 1.994, 6.817], [3.118, 3.668, 10.574], [5.661, 3.779, 10.257], [1.698, 5.361, 7.804], [7.359, 7.368, 12.375], [2.68, 9.256, 8.185], [2.401, 2.023, 12.56], [3.337, 9.584, 11.11], [6.659, 5.893, 11.851], [7.784, 0.582, 7.663], [1.443, 4.853, 6.274], [3.001, 4.612, 5.763], [6.994, 1.916, 15.511], [8.394, 4.509, 5.259], [8.338, 4.94, 8.508], [3.43, 1.327, 7.458], [1.965, 6.646, 8.743], [0.536, 7.417, 8.8], [6.258, 10.025, 11.24], [4.382, 4.26, 8.061], [9.325, 4.206, 9.56], [0.031, 8.687, 7.93], [7.431, 8.528, 7.506], [2.452, 10.088, 12.325], [9.196, 0.568, 12.747], [2.397, 9.663, 9.752], [0.649, 3.451, 6.181], [0.347, 5.81, 5.47], [7.065, 9.763, 9.864], [4.195, 2.248, 6.37], [9.213, 5.822, 5.785], [9.158, 5.789, 7.412], [2.516, 0.7, 13.598], [9.852, 1.128, 5.937], [3.624, 5.745, 12.537], [1.91, 3.147, 11.552], [8.248, 0.815, 6.11], [3.086, 7.684, 8.124], [8.273, 8.459, 6.09], [10.147, 2.132, 8.213], [3.58, 6.513, 11.141], [4.255, 3.389, 9.458], [3.798, 1.894, 8.93], [8.26, 1.629, 12.013], [3.614, 8.063, 11.457], [7.542, 7.145, 13.929], [7.572, -0.0, 22.193], [3.648, 8.836, 22.894], [3.16, 4.146, 14.566], [2.374, 1.694, 24.091], [3.847, 5.157, 22.581], [6.028, -0.941, 17.896], [7.922, 6.92, 21.774], [2.317, 3.093, 19.959], [0.327, 5.624, 20.81], [0.576, 3.538, 18.811], [-0.615, 8.361, 16.57], [1.268, 6.719, 23.838], [8.578, 6.785, 18.79], [-0.52, 3.37, 22.398], [3.741, 1.624, 22.551], [6.201, -0.043, 23.729], [-1.19, 5.366, 22.381], [8.663, -0.1, 18.073], [8.055, 3.08, 12.612], [7.204, -0.29, 19.438], [1.027, 3.373, 23.701], [1.828, 8.674, 24.286], [7.344, 2.779, 21.972], [5.582, 5.971, 21.548], [8.909, 1.568, 22.658], [2.138, -0.252, 19.878], [4.447, 7.105, 23.383], [5.296, 4.944, 24.078], [2.234, 3.277, 22.056], [4.762, 3.342, 22.174], [3.275, 3.436, 18.078], [7.162, 8.478, 23.692], [-0.427, 7.314, 22.928], [-0.661, 5.15, 19.17], [3.451, 1.472, 20.337], [4.665, 8.382, 18.888], [7.237, 2.991, 20.016], [6.422, 6.578, 23.253], [8.745, 1.489, 20.278], [7.57, 1.627, 24.211], [0.99, 1.451, 20.075], [-0.104, 1.703, 24.263], [-0.002, 5.128, 24.142], [-0.448, -0.289, 22.723], [5.805, 6.722, 18.314], [6.902, 6.378, 20.036], [3.463, 8.455, 20.569], [5.967, 4.285, 16.825], [8.659, 8.807, 22.13], [2.301, 6.747, 22.18], [6.262, 8.459, 20.214], [7.869, 3.357, 16.51], [4.585, -0.986, 24.469], [4.61, 4.975, 18.216], [3.204, 5.018, 20.27], [6.247, 1.478, 19.228], [3.333, 6.809, 18.283], [2.027, 6.766, 20.036], [-0.498, 1.513, 18.658], [0.958, 8.527, 20.028], [6.334, 3.27, 23.576], [0.663, 6.498, 18.369], [4.865, -0.105, 22.164], [8.824, 9.078, 20.199], [8.335, 4.813, 20.58], [5.095, 1.709, 24.059], [7.726, 5.003, 23.589], [2.251, -0.103, 22.215], [2.452, 4.985, 24.1], [-0.529, 8.577, 18.566], [1.127, 0.093, 23.862], [8.78, 7.473, 11.636], [3.3, -0.705, 18.254], [8.452, 3.51, 18.45], [-0.761, 2.189, 16.697], [5.949, 4.474, 19.546], [0.695, 2.667, 10.6], [4.74, 1.241, 17.104], [1.124, 4.047, 16.33], [9.392, 5.206, 13.172], [10.418, 9.314, 11.602], [9.098, 0.146, 15.363], [1.848, 8.482, 16.131], [8.858, 4.774, 15.647], [6.378, 8.661, 12.076], [0.685, -0.201, 18.261], [7.533, 7.051, 16.362], [5.42, 2.892, 13.704]]}, "run_times": ["melt and quench of 2 cells with the learned potential PET-MAD, 64 runs (160 atoms): 2,282 to 7,462 s each on 4 vCPUs (AMD EPYC, Intel Xeon).", "r²SCAN relaxation, 126 runs (160 atoms): 100 to 864 s each on 16 vCPUs (AMD EPYC, Intel Xeon).", "HSE06 single point, 4 runs (160 atoms): 441 to 710 s each on 16 vCPUs (AMD EPYC, Intel Xeon)."]}